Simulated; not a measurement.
{"formula": "Ba3Bi2CdO9", "space_group": "P-3m1", "property": "relaxed structure and formation energy", "method": {"name": "r²SCAN", "program": "dft", "known_error": "On oxides and halides in our tests, it missed measured formation enthalpies by 0.07 eV per atom and volumes by 1% on average. Its competing phases and elements may have used any of our builds. Put on one zero, their energies agreed within 0.13 meV per atom in nine of ten, but about one magnetic run in fifty ended in another state."}, "notes": ["A learned potential took the relaxation's first steps, and DFT finished it. No distortion of lower symmetry was looked for, except any that an order of spins or orbitals brings, so the crystal may be unstable against one.", "The values with spin–orbit coupling rest on a further run, with no atom moved. All the others leave it out. In our tests on four compounds of Pb, formation energies lay 0.12 eV per atom below measured enthalpies on average without the coupling, and 0.03 below with it.", "The hull is built from a list of measured and predicted phases of these elements, in the same method. Most of those were relaxed by a learned potential and then loosely by DFT, which in a few left the potential's cell as it was.", "Without spin–orbit coupling, which lowers free atoms of Tl, Pb, Bi and Po, the cohesive energy is too high.", "The states at the Fermi level are averaged over about 0.1 eV.", "A label such as Ba1 counts that element's sites, in the structure's order.", "The formation energy is relative to bcc Ba, rhombohedral Bi, hcp Cd and O₂ molecules.", "Our list of phases has no other structure of this formula, so none was compared."], "caution": "Some of these results are doubtful; see the notes after them.", "values": {"formation_energy_eV_per_atom": -1.941, "energy_above_hull_meV_per_atom": 5, "cohesive_energy_eV_per_atom": 4.43, "band_gap_eV": 0.0, "states_at_fermi_level_per_eV_per_atom": 0.09, "unenhanced_sommerfeld_coefficient_mJ_per_K2_per_mol_of_atoms": 0.21, "density_g_per_cm3": 7.67, "volume_Å3_per_atom": 15.69, "magnetic_order": "none", "formation_energy_with_spin_orbit_eV_per_atom": -1.88, "band_gap_with_spin_orbit_eV": 0.0, "states_at_fermi_level_with_spin_orbit_per_eV_per_atom": 0.08, "dimensions_of_bonding": 3, "is_polar": false, "nearest_neighbours_Å": {"Bi–O": 2.05, "Cd–O": 2.22, "Ba–O": 2.99}, "neighbours": {"Ba1": "12 O (6 at 2.99 and 6 at 3.02 Å) [BaO₁₂ cuboctahedron]", "Ba2": "12 O (3 at 3.02, 6 at 3.03 and 3 at 3.09 Å) [BaO₁₂ cuboctahedron]", "Bi": "6 O (3 at 2.05 and 3 at 2.16 Å) [BiO₆ octahedron]", "Cd": "6 O at 2.22 Å [CdO₆ octahedron]", "O1": "2 Bi at 2.16 Å (180° apart) and 4 Ba (2 at 3.02 and 2 at 3.09 Å)", "O2": "1 Bi at 2.05 Å, 1 Cd at 2.22 Å (Bi–O–Cd 177°) and 4 Ba (1 at 2.99, 1 at 3.02 and 2 at 3.03 Å)"}, "shortest_distances_of_other_pairs_Å": {"Ba–Bi": 3.62, "Ba–Cd": 3.68}, "lowest_mixture_of_other_formulas": [{"formula": "Ba4Bi3CdO12", "space_group": "Im-3m", "share_of_atoms": 0.889, "formation_energy_eV_per_atom": -1.971, "structure_is_from": "Alexandria"}, {"formula": "BaO2", "space_group": "I4/mmm", "share_of_atoms": 0.067, "formation_energy_eV_per_atom": -2.087, "structure_is_from": "the Materials Project"}, {"formula": "CdO", "space_group": "Fm-3m", "share_of_atoms": 0.044, "formation_energy_eV_per_atom": -1.257, "structure_is_from": "the Materials Project"}], "energy_above_that_mixture_meV_per_atom": 5}, "structure": {"cell": {"a": 6.045, "c": 7.436}, "sites": [["Ba", "1a", 0, 0, 0], ["Ba", "2d", "1/3", "2/3", 0.3427], ["Bi", "2d", "1/3", "2/3", 0.8299], ["Cd", "1b", 0, 0, 0.5], ["O", "3e", 0.5, 0, 0], ["O", "6i", 0.1706, 0.8294, 0.6774]], "relaxed_in": "r²SCAN", "before_relaxation": {"source": "a calculated one from the Alexandria database", "space_group": "P-3m1", "cell": {"a": 6.147, "c": 7.568}, "sites": [["Ba", "1a", 0, 0, 0], ["Ba", "2d", "1/3", "2/3", 0.3428], ["Bi", "2d", "1/3", "2/3", 0.8299], ["Cd", "1b", 0, 0, 0.5], ["O", "3e", 0.5, 0, 0], ["O", "6i", 0.1702, 0.8298, 0.6749]]}}, "notes_on_the_results": {"notes": ["Through its 12 O, Ba1 shares faces with 6 Ba, 6 Bi and 2 Cd, and corners with 12 Ba. Through its 12 O, Ba2 shares faces with 6 Ba, 5 Bi and 3 Cd, and corners with 12 Ba. Through its 6 O, Bi shares faces with 8 Ba, and corners with 3 Bi (Bi–O–Bi 180°) and 3 Cd. Through its 6 O, Cd shares faces with 8 Ba, and corners with 6 Bi.", "No lower state came from starting with parallel spins.", "It has no gap, as the valence and conduction bands overlap, by at least 0.27 eV.", "With spin–orbit coupling it has no gap, as the valence and conduction bands overlap by at least 0.26 eV. Without it there is none, as they overlap by at least 0.27 eV. The two overlaps come from different k-points, so a change in them needn't all be the coupling's.", "Its bands, in r²SCAN, touch or overlap only slightly, and that functional can close a real gap."]}, "run_times": {"relaxation_and_ground_state": ["The learned potential PET-MAD, first guess at the structure, which DFT may not use (15 atoms): 17 s on 4 vCPUs (AMD EPYC).", "r²SCAN single point, 4 runs (15 atoms): from 13 s (100 k-points, light settings) to 20 s (100 k-points, spin-polarised, light settings) on 4 vCPUs (Intel Xeon), summing to 67 s.", "r²SCAN single point (15 atoms, 448 k-points): 14 s on 16 vCPUs (Intel Xeon).", "r²SCAN relaxation (15 atoms, 144 k-points, 5 steps): 7 s on 16 vCPUs (AMD EPYC).", "r²SCAN single point with band energies, 2 runs (15 atoms, 243 k-points): 10 s (bands at 394 k-points) and 19 s (bands at 117 k-points) on 16 vCPUs.", "r²SCAN single point with band energies (15 atoms, 243 k-points, bands at 6 k-points): 20 s on 4 vCPUs (Intel Xeon).", "r²SCAN single point with density of states (15 atoms, 100 k-points, 800-point k-mesh for the density of states): 8 s on 16 vCPUs (AMD EPYC).", "r²SCAN+SOC single point with density of states (15 atoms, 100 k-points, 800-point k-mesh for the density of states): 65 s on 16 vCPUs (Intel Xeon).", "r²SCAN+SOC single point with band energies (15 atoms, 100 k-points, bands at 9 k-points): 22 s on 16 vCPUs (Intel Xeon).", "Together these used 46 vCPU-minutes."]}}